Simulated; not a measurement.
{"formula": "Hf2MnAu", "space_group": "P4/mmm", "property": "optical response and colour of a metal", "method": {"name": "r²SCAN", "program": "dft", "known_error": "In our tests on 21 metals, its reflectance near 633 nm missed the measured one by 4 percentage points in the median, but by 19 to 28 in copper, TiN and AuAl₂, and in an earlier test by 38 in VN."}, "notes": ["The spectrum is that of independent particles, without local fields or spin–orbit coupling. The free electrons' damping isn't calculated, but taken as 0.1 eV. The transitions between bands are smeared by 0.1 eV, and their lifetimes, which would smooth peaks and dips, are left out.", "A reflectance is a flat surface's at normal incidence, and the colour is that of its mirror reflection in daylight. They and ε are means over polarisations. The film is free-standing and has that mean ε, and the sunlight is AM1.5G. The sphere is far smaller than the wavelength, and a value for a range is a mean over photon energy.", "r²SCAN puts the filled d bands of Au too high, so any transitions from them begin too low, in a true metal by some tenths of an eV. These are the figures of the magnetic order that is given, and can change much with that order. The plasma energy and colour can be far off if the moments are false.", "The lowest plasmon is taken as the first energy at which ε₁ rises through zero with an ε₂ under 2, or under 5 if that zero is sharp. The strongest peak of energy loss can lie far higher. Over 8 eV ε₁ often grazes zero, so the plasmon can be many eV wide, and another zero could have counted. Its energy hasn't been tested against measurement.", "The remaining notes are on the crystal's structure and ground state.", "r²SCAN can give a metal moments that are too large, or that the real one lacks, and can choose the wrong order."], "values": {"unscreened_plasma_energy_of_free_electrons_eV": 4.03, "least_unscreened_plasma_energy_over_polarisations_eV": 1.75, "polarisation_of_plasmon_and_onset": "across c", "lowest_plasmon_eV": 14.23, "interband_onset_eV": null, "reflectance_percent": {"450 nm": 39, "550 nm": 46, "633 nm": 54, "650 nm": 56}, "permittivity_at_633_nm": {"ε1": -4.0, "ε2": 13}, "interband_ε2": {"0.5 eV": 91, "0.75 eV": 65, "1 eV": 41, "1.25 eV": 29, "1.5 eV": 22, "2 eV": 12, "3 eV": 11, "5 eV": 9.3}, "plasmonic_quality_−ε1/ε2_at_633_nm": 0.31, "colour_CIELAB": {"L*": 74, "a*": 5, "b*": 8, "C*": 9}, "sunlight_absorbed_by_an_opaque_piece_percent": 41, "daylight_through_a_10_nm_film_percent": 37, "width_of_hyperbolic_range_eV": 0.0, "absorption_of_a_small_sphere_in_water_um2_per_um3": {"400 to 700 nm": 20, "700 to 1350 nm": 5.5}, "mean_interband_ε2_from_800_to_2500_nm": 46}, "structure": {"cell": {"a": 3.222, "c": 7.133}, "sites": [["Hf", "2g", 0, 0, 0.2372], ["Mn", "1c", 0.5, 0.5, 0], ["Au", "1d", 0.5, 0.5, 0.5]], "relaxed_in": "r²SCAN", "starting_structure": "a calculated one from the Alexandria database"}, "ground_state": {"method": "r²SCAN", "program": "dft", "energy_above_hull_meV_per_atom": 91, "magnetic_order": "antiferromagnetic"}, "notes_on_the_results": {"notes": ["The free electrons' plasma energy is 4.03 eV (4.8 across c and 1.8 along c). The plasmon is given for light polarised across c, where the crystal conducts best. That polarisation's ε₁ first rises through zero at 2.52 eV, but with an ε₂ of 10 that is too damped to count as a plasmon. The lowest zero that is sharp, or has little loss, is the plasmon at 14.23 eV.", "Up to 8 eV, the mean ε₂ of the transitions between bands has a local peak of 91 at 0.5 eV. For light polarised across c, the ε₂ of the transitions between bands is already over 1 at 0.3 eV, the lowest energy that is looked at, so no onset is given. A clear window, in which it stays under 1 just above the plasmon, is looked for only where the plasmon lies under 5 eV.", "At 633 nm, depending on the polarisation, it reflects 53% across c and 57% along c, a contrast of 4 points.", "The absorption of a small sphere of it in water has no strong, clear peak between 0.5 and 5 eV, but rises to 45 μm² per μm³ by 5 eV. The sphere's plasmon needs ε₁ near −3.5 and a small ε₂.", "From 0.3 eV, the lowest energy that is looked at, to 0.77 eV, ε₁ is negative for one polarisation and positive for another, and that is the widest of several such stretches. But to count as hyperbolic it has to be larger in size than ε₂ in both, and no such range is 0.05 eV wide. Within that stretch it comes nearest at 0.33 eV, where ε is −109 + 125i across c and 64 + 77i along c."]}, "run_times": {"this_property": ["r²SCAN single point with independent-particle optics (8 atoms, 576 k-points, 288-point k-mesh for the optics, 163 bands, k·p interpolation between the k-points, spin-polarised): 5.0 min on 4 vCPUs (AMD EPYC)."]}}